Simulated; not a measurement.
{"series": "Ions by the loss of Me from InMeₙ(NMe3), in the gas", "what_changes": "the number of Me ligands, n", "about": "These values are gathered from the members' own records, and the series may have further members that aren't given here. A pair of members is compared in the methods that have both. The methods disagree on it if two put it in opposite orders, each by more than any stated margin, and it's otherwise too close to tell if one is within that margin. Signs are counted likewise. A percentage is null where the mean size is within the margin. Agreement between methods doesn't show that they're right.", "quantities": [{"quantity": "the threshold at 0 K of dissociative attachment, with the electron on what is lost, in eV", "methods_and_checks": ["A threshold is the least energy that an electron has to bring for the parts at rest, with no barrier or resonance calculated, and a negative one means that the step gives out energy. Single points in PySCF, in a triple-zeta basis with diffuse functions (quadruple zeta for CCSD(T)), on ωB97X-D3(BJ) structures, with a shared spin–orbit shift and, unless the value is vertical, zero-point energy. A member may never have been made. Each ion has the lowest form that any start reached. Other isomers weren't searched for, and may lie lower. Thresholds of attachment aren't checked against measurements."], "members": [{"member": "e⁻ + InMe(NMe3) → In(NMe3) + CH3⁻", "ωB97M-V": 2.3, "PBE0-D3(BJ)": 2.27, "r²SCAN-D4": 2.22, "B2GP-PLYP-D3(BJ)": 2.28, "CCSD(T)": 2.26}, {"member": "e⁻ + InMe2(NMe3) → InMe(NMe3) + CH3⁻", "ωB97M-V": 1.28, "PBE0-D3(BJ)": 1.36, "r²SCAN-D4": 1.37, "B2GP-PLYP-D3(BJ)": 1.24, "CCSD(T)": 1.23}, {"member": "e⁻ + InMe3(NMe3) → InMe2(NMe3) + CH3⁻", "ωB97M-V": 2.84, "PBE0-D3(BJ)": 2.81, "r²SCAN-D4": 2.68, "B2GP-PLYP-D3(BJ)": 2.85}], "agreement": {"margin": 0.05, "all methods": {"on_each_member's_sign": {"agree": 3, "disagree": 0}, "on_each_pair's_order": {"agree": 3, "disagree": 0}}, "PBE0-D3(BJ) against ωB97M-V": {"on_each_member's_sign": {"agree": 3, "disagree": 0}, "on_each_pair's_order": {"agree": 3, "disagree": 0}, "mean_difference": 0.00667, "mean_absolute_difference_as_percent_of_the_mean_size": 2.2, "mean_absolute_difference_in_changes_between_members_as_percent_of_their_mean_size": 7.1}, "r²SCAN-D4 against ωB97M-V": {"on_each_member's_sign": {"agree": 3, "disagree": 0}, "on_each_pair's_order": {"agree": 3, "disagree": 0}, "mean_difference": -0.05, "mean_absolute_difference_as_percent_of_the_mean_size": 5.1, "mean_absolute_difference_in_changes_between_members_as_percent_of_their_mean_size": 16.0}, "B2GP-PLYP-D3(BJ) against ωB97M-V": {"on_each_member's_sign": {"agree": 3, "disagree": 0}, "on_each_pair's_order": {"agree": 3, "disagree": 0}, "mean_difference": -0.0167, "mean_absolute_difference_as_percent_of_the_mean_size": 1.1, "mean_absolute_difference_in_changes_between_members_as_percent_of_their_mean_size": 3.2}, "CCSD(T) against ωB97M-V": {"on_each_member's_sign": {"agree": 2, "disagree": 0}, "on_each_pair's_order": {"agree": 1, "disagree": 0}, "mean_difference": -0.045, "mean_absolute_difference_as_percent_of_the_mean_size": 2.5, "mean_absolute_difference_in_changes_between_members_as_percent_of_their_mean_size": 1.0}}}, {"quantity": "the threshold at 0 K of dissociative ionisation, in eV", "methods_and_checks": ["A threshold is the least energy that an electron has to bring for the parts at rest, with no barrier or resonance calculated, and a negative one means that the step gives out energy. Single points in PySCF, in a triple-zeta basis with diffuse functions (quadruple zeta for CCSD(T)), on ωB97X-D3(BJ) structures, with a shared spin–orbit shift and, unless the value is vertical, zero-point energy. A member may never have been made. Each ion has the lowest form that any start reached. Other isomers weren't searched for, and may lie lower. The check that follows covers only the members that are marked as within it. On 16 measured thresholds of dissociative ionisation (of halomethanes, three hydrides and three carbonyls), ωB97M-V is off by a mean of 0.25 eV (2.1%), which passes the limit of 3% that was set beforehand, as do its trends."], "members": [{"member": "e⁻ + InMe(NMe3) → In(NMe3)⁺ + CH3 + 2 e⁻", "ωB97M-V": 7.08, "PBE0-D3(BJ)": 6.97, "r²SCAN-D4": 6.94, "B2GP-PLYP-D3(BJ)": 6.89, "CCSD(T)": 7.03}, {"member": "e⁻ + InMe2(NMe3) → InMe(NMe3)⁺ + CH3 + 2 e⁻", "ωB97M-V": 7.74, "PBE0-D3(BJ)": 7.58, "r²SCAN-D4": 7.49, "B2GP-PLYP-D3(BJ)": 7.54, "CCSD(T)": 7.72}, {"member": "e⁻ + InMe3(NMe3) → InMe2(NMe3)⁺ + CH3 + 2 e⁻", "ωB97M-V": 7.8, "PBE0-D3(BJ)": 7.64, "r²SCAN-D4": 7.55, "B2GP-PLYP-D3(BJ)": 7.65}], "agreement": {"margin": 0.05, "all methods": {"on_each_member's_sign": {"agree": 3, "disagree": 0}, "on_each_pair's_order": {"agree": 3, "disagree": 0}}, "PBE0-D3(BJ) against ωB97M-V": {"on_each_member's_sign": {"agree": 3, "disagree": 0}, "on_each_pair's_order": {"agree": 3, "disagree": 0}, "mean_difference": -0.143, "mean_absolute_difference_as_percent_of_the_mean_size": 1.9, "mean_absolute_difference_in_changes_between_members_as_percent_of_their_mean_size": 6.9}, "r²SCAN-D4 against ωB97M-V": {"on_each_member's_sign": {"agree": 3, "disagree": 0}, "on_each_pair's_order": {"agree": 3, "disagree": 0}, "mean_difference": -0.213, "mean_absolute_difference_as_percent_of_the_mean_size": 2.8, "mean_absolute_difference_in_changes_between_members_as_percent_of_their_mean_size": 15.3}, "B2GP-PLYP-D3(BJ) against ωB97M-V": {"on_each_member's_sign": {"agree": 3, "disagree": 0}, "on_each_pair's_order": {"agree": 3, "disagree": 0}, "mean_difference": -0.18, "mean_absolute_difference_as_percent_of_the_mean_size": 2.4, "mean_absolute_difference_in_changes_between_members_as_percent_of_their_mean_size": 6.9}, "CCSD(T) against ωB97M-V": {"on_each_member's_sign": {"agree": 2, "disagree": 0}, "on_each_pair's_order": {"agree": 1, "disagree": 0}, "mean_difference": -0.035, "mean_absolute_difference_as_percent_of_the_mean_size": 0.5, "mean_absolute_difference_in_changes_between_members_as_percent_of_their_mean_size": 4.5}}}, {"quantity": "the threshold at 0 K of dissociative attachment, with the electron on what remains, in eV", "methods_and_checks": ["A threshold is the least energy that an electron has to bring for the parts at rest, with no barrier or resonance calculated, and a negative one means that the step gives out energy. Single points in PySCF, in a triple-zeta basis with diffuse functions (quadruple zeta for CCSD(T)), on ωB97X-D3(BJ) structures, with a shared spin–orbit shift and, unless the value is vertical, zero-point energy. A member may never have been made. Each ion has the lowest form that any start reached. Other isomers weren't searched for, and may lie lower. Thresholds of attachment aren't checked against measurements."], "members": [{"member": "e⁻ + InMe(NMe3) → In(NMe3)⁻ (as loosely held pieces) + CH3", "note": "In(NMe3)⁻ has 1 stretched or broken In–N bond (4.40 Å). Without the long bond, its pieces are In (Hirshfeld charge -0.89) and C3H9N (Hirshfeld charge -0.11). So this value isn't comparable with an intact ion's. In r²SCAN-D4 and B2GP-PLYP-D3(BJ) the first search's form of In(NMe3)⁻ is lower than the one given, by up to 0.06 eV.", "ωB97M-V": 2.33, "PBE0-D3(BJ)": 2.07, "r²SCAN-D4": 1.92, "B2GP-PLYP-D3(BJ)": 2.32, "CCSD(T)": 2.27}, {"member": "e⁻ + InMe3(NMe3) → InMe2(NMe3)⁻ + CH3", "note": "In ωB97M-V the form found of InMe2(NMe3)⁻ lies 0.57 eV above InMe(NMe2)⁻ and C2H6, which were calculated separately, so it's at best metastable, and a loose complex of those would be lower.", "ωB97M-V": 2.07, "PBE0-D3(BJ)": 1.97, "r²SCAN-D4": 1.78, "B2GP-PLYP-D3(BJ)": 1.99}], "agreement": {"margin": 0.05, "all methods": {"on_each_member's_sign": {"agree": 2, "disagree": 0}, "on_each_pair's_order": {"agree": 1, "disagree": 0}}, "PBE0-D3(BJ) against ωB97M-V": {"on_each_member's_sign": {"agree": 2, "disagree": 0}, "on_each_pair's_order": {"agree": 1, "disagree": 0}, "mean_difference": -0.18, "mean_absolute_difference_as_percent_of_the_mean_size": 8.2, "mean_absolute_difference_in_changes_between_members_as_percent_of_their_mean_size": 61.5}, "r²SCAN-D4 against ωB97M-V": {"on_each_member's_sign": {"agree": 2, "disagree": 0}, "on_each_pair's_order": {"agree": 1, "disagree": 0}, "mean_difference": -0.35, "mean_absolute_difference_as_percent_of_the_mean_size": 15.9, "mean_absolute_difference_in_changes_between_members_as_percent_of_their_mean_size": 46.2}, "B2GP-PLYP-D3(BJ) against ωB97M-V": {"on_each_member's_sign": {"agree": 2, "disagree": 0}, "on_each_pair's_order": {"agree": 1, "disagree": 0}, "mean_difference": -0.045, "mean_absolute_difference_as_percent_of_the_mean_size": 2.0, "mean_absolute_difference_in_changes_between_members_as_percent_of_their_mean_size": 26.9}}}]}